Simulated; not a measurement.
{"formula": "Ba4Nb3O10", "space_group": "I4/mmm", "property": "relaxed structure and formation energy", "method": {"name": "r²SCAN", "program": "dft", "known_error": "On oxides and halides in our tests, it missed measured formation enthalpies by 0.07 eV per atom and volumes by 1% on average. Its competing phases and elements may have used any of our builds. Put on one zero, their energies agreed within 0.13 meV per atom in nine of ten, but about one magnetic run in fifty ended in another state."}, "notes": ["A learned potential took the relaxation's first steps, and DFT finished it. No distortion of lower symmetry was looked for, except any that an order of spins or orbitals brings, so the crystal may be unstable against one.", "The hull is built from a list of measured and predicted phases of these elements, in the same method. Most of those were relaxed by a learned potential and then loosely by DFT, which in a few left the potential's cell as it was.", "In our tests the cohesive energies of 22 transition metals missed by 0.4 eV per atom on average, and a compound carries its elements' errors in proportion.", "The states at the Fermi level are averaged over about 0.1 eV.", "A label such as Ba1 counts that element's sites, in the structure's order.", "The formation energy is relative to bcc Ba, bcc Nb and O₂ molecules.", "Our list of phases has no other structure of this formula, so none was compared."], "structure": {"cell": {"a": 4.107, "c": 29.717}, "sites": [["Ba", "4e", 0, 0, 0.2972], ["Ba", "4e", 0, 0, 0.432], ["Nb", "2a", 0, 0, 0], ["Nb", "4e", 0, 0, 0.1379], ["O", "4c", 0, 0.5, 0], ["O", "4e", 0, 0, 0.0696], ["O", "4e", 0, 0, 0.2067], ["O", "8g", 0, 0.5, 0.138]], "relaxed_in": "r²SCAN", "before_relaxation": {"source": "a calculated one from the Alexandria database", "space_group": "I4/mmm", "cell": {"a": 4.164, "c": 30.052}, "sites": [["Ba", "4e", 0, 0, 0.2975], ["Ba", "4e", 0, 0, 0.4319], ["Nb", "2a", 0, 0, 0], ["Nb", "4e", 0, 0, 0.138], ["O", "4c", 0, 0.5, 0], ["O", "4e", 0, 0, 0.0697], ["O", "4e", 0, 0, 0.207], ["O", "8g", 0, 0.5, 0.1381]]}}, "values": {"formation_energy_eV_per_atom": -3.081, "energy_above_hull_meV_per_atom": 0, "cohesive_energy_eV_per_atom": 6.37, "band_gap_eV": 0.0, "states_at_fermi_level_per_eV_per_atom": 0.26, "unenhanced_sommerfeld_coefficient_mJ_per_K2_per_mol_of_atoms": 0.6, "density_g_per_cm3": 6.54, "volume_Å3_per_atom": 14.75, "magnetic_order": "none", "dimensions_of_bonding": 3, "is_polar": false, "nearest_neighbours_Å": {"Nb–O": 2.03, "Ba–O": 2.69}, "neighbours": {"Ba1": "9 O (1 at 2.69, 4 at 2.82 and 4 at 2.91 Å)", "Ba2": "12 O (4 at 2.88, 4 at 2.90 and 4 at 2.92 Å) [BaO₁₂ cuboctahedron]", "Nb1 and Nb2": "6 O at 2.03 to 2.07 Å [NbO₆ octahedron]", "O1, O2 and O4": "2 Nb at 2.03 to 2.07 Å (180° apart) and 4 Ba at 2.82 to 2.92 Å", "O3": "1 Nb at 2.04 Å and 5 Ba (1 at 2.69 and 4 at 2.91 Å)"}, "shortest_distances_of_other_pairs_Å": {"Ba–Nb": 3.49}, "lowest_mixture_of_other_formulas": [{"formula": "Ba3Nb2O7", "space_group": "I4/mmm", "share_of_atoms": 0.706, "formation_energy_eV_per_atom": -3.067, "structure_is_from": "OQMD"}, {"formula": "BaNbO3", "space_group": "Pm-3m", "share_of_atoms": 0.294, "formation_energy_eV_per_atom": -3.116, "structure_is_from": "the Materials Project"}], "energy_above_that_mixture_meV_per_atom": 0}, "notes_on_the_results": {"notes": ["Through its 9 O, Ba1 shares faces with 5 Ba and 4 Nb, edges with 4 Ba, and corners with 8 Ba and 1 Nb. Through its 12 O, Ba2 shares faces with 6 Ba and 8 Nb, and corners with 12 Ba. Through its 6 O, Nb1 shares faces with 8 Ba, and corners with 6 Nb (Nb–O–Nb 180°). Through its 6 O, Nb2 shares faces with 8 Ba, and corners with 1 Ba and 5 Nb (Nb–O–Nb 180°).", "The relaxed crystal is itself among the listed phases, one from Alexandria.", "No lower state came from starting with parallel or opposed spins."]}, "run_times": {"relaxation_and_ground_state": ["The learned potential PET-MAD, first guess at the structure, which DFT may not use (17 atoms): 14 s on 4 vCPUs (AMD EPYC).", "r²SCAN single point, 10 runs (17 atoms): from 7 s (81 k-points, light settings) to 27 s (400 k-points) on 4 vCPUs (AMD EPYC), summing to 2.7 min.", "r²SCAN single point, 4 runs (34 atoms, spin-polarised, light settings): from 12 s (50 k-points) to 25 s (100 k-points) on 16 vCPUs (AMD EPYC), summing to 68 s.", "r²SCAN relaxation, 2 runs (17 atoms): 13 s (243 k-points, 6 steps) and 21 s (400 k-points, 5 steps) on 16 vCPUs (AMD EPYC).", "r²SCAN single point with band energies (17 atoms, 200 k-points, bands at 106 k-points): 14 s on 16 vCPUs (AMD EPYC).", "Together these used 43 vCPU-minutes."]}}